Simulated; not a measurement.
{"material": "amorphous HfAl₂O₅", "defect": "Ca in place of Hf", "method": "These results are calculated by density functional theory, in the hybrid HSE06 unless a key names another functional. The film is modelled by 6 periodic cells, with no surface, which were chosen from 8 for a low energy and a wide gap. First the learned potential PET-MAD-S 1.6 quenched them from the melt at about 70 K/ps, with springs to keep hot anions from pairing. r²SCAN then aged each by keeping whichever of over 100 local disturbances lowered it, and r²SCAN+rVV10 relaxed it to zero stress. Plain r²SCAN then relaxed its atoms once more. Each site is a random Hf atom of a cell. The film only relaxes about the defect, and isn't melted or annealed with it, so an impurity that was there during growth may be bonded otherwise. Our plane-wave PAW DFT code relaxed each charge at fixed volume and spin, first in r²SCAN (500 eV) from distorted starts and from the neighbouring charges' structures, and then in HSE06 (450 eV) from the best of those, at the k-point (¼, ¼, ¼), with Γ too for the band edges. Spin–orbit coupling and zero-point motion are left out. Charged cells have Kumagai and Oba's correction, and vertical levels that of Gake et al., both in our own code, with the film's dielectric constants from perturbation theory in r²SCAN, at Γ in one to three of its cells.", "known_error": "In our tests, mostly on vacancies, H and main-group guests in oxides and nitrides, a site's thermodynamic level in HSE06 moved by 0.05 eV in VASP at the same structures (root mean square), by 0.2 in a cell four times as large, and by 0.2 with 60% more starts, which moved a mean of six sites by 0.1. Most hardly moved, and a few by 1 eV or more. Those starts moved HSE06's vertical levels by 0.4 eV, and formation energies in both HSE06 and r²SCAN by 0.2, apart from two sites in Si₃N₄. Where we compared them, HSE06's gaps of such cells lay from about 1.5 eV under measured ones (SiO₂ and AlN) to about 1 over (Nb₂O₅), so whether a level near an edge is in a real film's gap isn't settled.", "check_against_measurements": "In HSE06, eleven vertical levels in amorphous oxides were 0.9 eV from measured absorption, photoemission and detrapping energies (root mean square), which misses our bar of 0.6, though an absorption also has the attraction that these leave out. The error in a change was 1.2 eV, against 2.1 for predicting none. HSE06's thermodynamic levels in two silicate glasses failed against redox potentials in melts: under 80% of pairs were in order, and changes were worse than predicting none. A melt compensates each charge and these cells don't, and the errors follow the defect's charge, by about 1 eV for each unit.", "definitions": "A level is the Fermi level at which two relaxed charges are equal in energy, whatever barrier lies between them. A vertical level keeps the atoms of its first charge, and has no attraction between electron and hole. Each method's edges are its own highest filled and lowest empty levels of the same cell with nothing added. They can be tail states, and they and the film's own traps can lie on the miscoordinated atoms that a fast quench leaves. U is the level at which a charge gains an electron less that at which it loses one. It is given only at sites where every carrier is on or beside the defect, and the spin on the Ca changes in both steps with no bond between anions made or broken, so its mean needn't be the difference of the mean levels. A carrier counts as spread if under about half of it lies in a sphere of 15 atoms' volume. So small a cell can't hold a shallow, hydrogen-like state. A state with no unpaired electron is spin-restricted. Each method has its own state of each charge, which is the lowest that it found, except that one with a spread carrier has to be 0.7 eV lower to count, and one with a carrier trapped elsewhere 0.5 eV. Charges that weren't tried can be lower, as the film itself can trap further carriers. A bond is any contact within 0.45 Å of the covalent radii's sum that no third atom bridges at over 80°. Formation energies have the Fermi level at the method's own valence edge, and exchange atoms with fcc Ca and hcp Hf. They leave out what the glass itself gained, where undoing the defect shows a gain. If the Ca held all the change, its formal valence would be the charge plus 4.", "charges_tried": ["0", "−1", "−2"], "sites": 6, "levels": [{"charges": "0/−1", "above_valence_edge_in_hse06_ev": {"mean": 1.91, "standard_deviation": 0.47, "sites": 6}, "below_conduction_edge_in_hse06_ev": {"mean": 3.82, "standard_deviation": 0.44, "sites": 6}, "above_valence_edge_by_site_in_hse06_ev": [2.67, 1.9, 1.25, 1.77, 1.72, 2.15], "above_valence_edge_where_all_carriers_are_on_or_beside_the_defect_in_hse06_ev": {"mean": 1.76, "standard_deviation": 0.33, "sites": 5}, "above_valence_edge_in_r2scan_ev": {"mean": 0.75, "standard_deviation": 0.4, "sites": 6}, "notes_on_hse06": ["At 5 of the 6 sites the spin changes on the atoms beside the Ca, and hardly on the Ca itself.", "At 1 of the 6 sites a carrier lies mainly on the film's atoms beyond the defect's first neighbours at charge 0, in a trap that the film has anyway or that the defect made."]}, {"charges": "−1/−2", "above_valence_edge_in_hse06_ev": {"mean": 1.31, "standard_deviation": 0.27, "sites": 6}, "below_conduction_edge_in_hse06_ev": {"mean": 4.42, "standard_deviation": 0.4, "sites": 6}, "above_valence_edge_by_site_in_hse06_ev": [1.14, 0.88, 1.48, 1.49, 1.59, 1.27], "above_valence_edge_in_r2scan_ev": {"mean": 0.7, "standard_deviation": 0.09, "sites": 6}, "notes_on_hse06": ["At all 6 sites the spin changes on the atoms beside the Ca, and hardly on the Ca itself."]}, {"charges": "0/−2", "above_valence_edge_in_hse06_ev": {"mean": 1.61, "standard_deviation": 0.2, "sites": 6}, "below_conduction_edge_in_hse06_ev": {"mean": 4.12, "standard_deviation": 0.26, "sites": 6}, "above_valence_edge_by_site_in_hse06_ev": [1.9, 1.39, 1.37, 1.63, 1.66, 1.71], "above_valence_edge_where_all_carriers_are_on_or_beside_the_defect_in_hse06_ev": {"mean": 1.55, "standard_deviation": 0.16, "sites": 5}, "above_valence_edge_in_r2scan_ev": {"mean": 0.73, "standard_deviation": 0.18, "sites": 6}, "notes_on_hse06": ["At 1 of the 6 sites a carrier lies mainly on the film's atoms beyond the defect's first neighbours at charge 0, in a trap that the film has anyway or that the defect made."]}], "vertical_levels": [{"from_charge": "−1", "to_charge": "−2", "above_valence_edge_in_hse06_ev": {"mean": 3.12, "standard_deviation": 0.27, "sites": 6}, "below_conduction_edge_in_hse06_ev": {"mean": 2.61, "standard_deviation": 0.43, "sites": 6}, "above_valence_edge_by_site_in_hse06_ev": [2.86, 2.88, 3.37, 3.38, 2.87, 3.34]}, {"from_charge": "−2", "to_charge": "−1", "above_valence_edge_in_hse06_ev": {"mean": 0.3, "standard_deviation": 0.1, "sites": 2}, "below_conduction_edge_in_hse06_ev": {"mean": 5.34, "standard_deviation": 0.04, "sites": 2}, "above_valence_edge_by_site_in_hse06_ev": [null, null, null, 0.23, 0.37, null], "notes_on_hse06": ["At 4 of the 6 sites there is no value, as a carrier lay away from the defect, the orbital nearest the gap wasn't the defect's, the changed state wasn't found on it, or a calculation failed. The mean leaves such sites out."]}], "states_in_hse06": [{"charge": "0", "sites_by_where_its_carriers_lie": {"on or beside the defect": 5, "some trapped elsewhere in the film": 1}, "sites_where_it_is_the_lowest_of_the_charges_tried_somewhere_in_the_gap": 6, "sites_by_unpaired_electrons": {"0": 6}, "sites_with_a_new_bond_between_anions": {"O–O": 6}, "the_guests_spin_and_bonds_are_of": "the 5 of these sites with no carrier elsewhere", "bonds_of_the_added_Ca": {"O": {"mean_number": 6.4, "mean_length_angstrom": 2.34}}, "formation_energy_in_r2scan_ev": {"mean": 5.59, "standard_deviation": 0.8, "sites": 6}}, {"charge": "−1", "sites_by_where_its_carriers_lie": {"on or beside the defect": 6}, "sites_where_it_is_the_lowest_of_the_charges_tried_somewhere_in_the_gap": 1, "sites_by_unpaired_electrons": {"1": 6}, "sites_by_element_with_most_spin": {"O": 6}, "spin_on_the_added_Ca_where_the_state_has_unpaired_electrons": {"mean": 0.01, "standard_deviation": 0.0, "sites": 6}, "bonds_of_the_added_Ca": {"O": {"mean_number": 6.3, "mean_length_angstrom": 2.34}}, "formation_energy_in_r2scan_ev": {"mean": 6.34, "standard_deviation": 0.53, "sites": 6}}, {"charge": "−2", "sites_where_it_is_the_lowest_of_the_charges_tried_somewhere_in_the_gap": 6, "sites_by_unpaired_electrons": {"0": 6}, "bonds_of_the_added_Ca": {"O": {"mean_number": 6.3, "mean_length_angstrom": 2.33}}, "formation_energy_in_r2scan_ev": {"mean": 7.04, "standard_deviation": 0.59, "sites": 6}}], "film": {"cells": 6, "atoms_in_a_cell": {"Al": 28, "Hf": 14, "O": 70}, "atoms_of_all_its_cells_by_number_of_bonds_in_r2scan": {"Al": {"4": 67, "5": 84, "6": 17}, "Hf": {"5": 4, "6": 35, "7": 39, "8": 6}, "O": {"2": 12, "3": 315, "4": 93}}, "density_in_r2scan_rvv10_g_per_cm3": 5.79, "static_dielectric_constant_in_r2scan": 13.41, "electronic_dielectric_constant_in_r2scan": 3.41, "gap_in_hse06_ev": 5.73, "gap_in_r2scan_ev": 4.59, "cells_found_to_trap_one_hole_stably_with_nothing_added_in_hse06": "6 of 6", "level_of_that_hole_above_valence_edge_in_hse06_ev": {"mean": 0.83, "standard_deviation": 0.22, "sites": 6}, "cells_found_to_trap_one_electron_stably_with_nothing_added_in_hse06": "6 of 6", "level_of_that_electron_above_valence_edge_in_hse06_ev": {"mean": 5.22, "standard_deviation": 0.3, "sites": 6}}, "run_times": ["a batch of r²SCAN relaxations in our DFT code, 89 runs (112 atoms): 14 to 1,138 s each on 16 vCPUs (AMD EPYC).", "a batch of r²SCAN single points in our DFT code, 6 runs (112 atoms): 10 to 14 s each on 16 vCPUs (AMD EPYC).", "a batch of HSE06 relaxations in our DFT code, 42 runs (112 atoms): 100 to 2,355 s each on 16 vCPUs (AMD EPYC, Intel Xeon).", "a batch of HSE06 single points in our DFT code, 12 runs (112 atoms): 27 to 779 s each on 16 vCPUs (AMD EPYC)."]}